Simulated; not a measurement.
{"formula": "Pd6AgSn", "space_group": "P4/mmm", "property": "Bader charges", "method": {"name": "r²SCAN, with Bader's analysis of the density", "program": "our DFT code", "known_error": "In our tests on over 100 crystals, our DFT code's and VASP's mean charges of an element differed by 0.01 e in the median, and by about 0.3 e at most, in perchlorates, where our DFT code's match a calculation with all the electrons."}, "notes": ["Sites are numbered by element in the order of the structure's list, and are given only where an element's atoms differ by 0.05 e or more.", "A Bader charge is not an oxidation state: in a salt it's usually smaller, and in an alloy it also counts how the atoms share the space.", "Our own script averages the atoms' charges, and gives any maximum of the density on a bond between two like atoms of a non-metal or metalloid to those atoms.", "Electrons between the atoms, as in an electride, count as an atom's unless the density has a maximum there.", "The values leave out spin–orbit coupling."], "values": {"mean_charges_e": {"Pd": -0.18, "Ag": 0.15, "Sn": 0.92}, "charges_of_unlike_sites_e": {"Pd1": -0.1, "Pd2": -0.22, "Pd3": -0.18}, "mean_basin_volumes_Å3": {"Pd": 15.9, "Ag": 15.3, "Sn": 15.1}}, "structure": {"cell": {"a": 4.063, "c": 7.628}, "sites": [["Pd", "1a", 0, 0, 0], ["Pd", "1b", 0, 0, 0.5], ["Pd", "4i", 0, 0.5, 0.2525], ["Ag", "1c", 0.5, 0.5, 0], ["Sn", "1d", 0.5, 0.5, 0.5]], "relaxed_in": "r²SCAN", "starting_structure": "a calculated one from the Alexandria database"}, "ground_state": {"method": "r²SCAN", "program": "our DFT code", "energy_above_hull_meV_per_atom": 30, "magnetic_order": "none"}, "run_times": {"this_property": ["Our DFT code, r²SCAN single point with Bader charges (8 atoms, 720 k-points): 24 s on 4 vCPUs (Intel Xeon)."]}}